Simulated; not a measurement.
{"material": "amorphous SiO₂/largely crystalline HfO₂ with an oxide layer of 50% Ca and 50% U", "family": "dipole layers between amorphous silica and largely crystalline hafnia", "design": {"dopant": "U", "codopant": "Ca", "share": 50}, "added_cations_1e14_per_cm2": {"Ca": 3.63, "U": 3.63}, "method": "Learned potentials made this structure. NEP89 quenched the two films, and PET-MAD relaxed them, and then, with every mass set to 25 u, melted the middle of the stack at 5000 K, held it at 3200 K for 4.5 ps, cooled it to 1400 K in 9 ps and then to 100 K, and relaxed it. r²SCAN at 500 eV (PAW, Γ point, dipole correction) then relaxed it for up to 12 steps, towards 0.12 eV/Å. Atoms tagged 0 stayed where the potentials put them, and those tagged 2 moved as one body. The undoped stacks' and crystalline oxides' values were calculated beforehand in the DFT code, with the same PAW files. A threshold shift is the vacuum step of a blank, which is the same stack with a layer of HfO₂, less this stack's.", "check_against_measurements": "This method missed its check: for six elements, differences between mean shifts were 0.32 V off, where 0.25 was allowed and predicting no change gives 0.44. That supports a large change's direction, and not its size. The other quantities are unchecked. No measured shift was compared for Ca. No measured shift was compared for U.", "limits": "There is no silicon channel, gate metal or fixed charge, and the layer was put at the interface by hand. The potentials have no explicit long-range electrostatics. PET-MAD's energies favour large dipoles more than r²SCAN's do, so it probably exaggerates differences between layers. The slab's free faces can set its gap. The melt's height is fixed by an assumed volume for each oxide, which the added thickness mostly repeats.", "note": "This is one small glass. Its step scatters from glass to glass by 0.6 to 1.2 V, depending on the layer, so only the mean of many is a prediction. A state's shares are as the DFT code divides it among the atoms, and another division would give other shares.", "zero_of_the_shifts": "The blank only adds HfO₂ to HfO₂, which should shift nothing, yet its vacuum step lies 0.26 ± 0.05 V from that of the stack with no layer, for an unknown cause. So the zero of these shifts is unsure by about that much, and those from the blank were mostly more negative than the measured ones.", "threshold_shift_of_all_cells_V": {"mean": -0.321, "standard_error": 0.074, "cells": 124, "mean_from_the_stack_with_no_layer": -0.041}, "r2SCAN": {"vacuum_step_hafnia_less_silica_eV": -2.119, "slab_gap_eV": 1.158, "highest_filled_state_shares": {"Si": 0.04, "O": 0.94, "Hf": 0.0, "U": 0.01, "Ca": 0.02}, "lowest_empty_state_shares": {"Si": 0.0, "O": 0.15, "Hf": 0.01, "U": 0.84, "Ca": 0.0}, "threshold_shift_V": 0.611, "largest_force_left_eV_per_angstrom": 0.899, "dopants": {"Ca": {"effective_coordination_number": 4.9, "oxygen_bond_angstrom": 2.365, "share_of_its_oxygens_on_Si": 0.72, "share_of_its_oxygens_on_Hf": 0.72}, "U": {"effective_coordination_number": 5.4, "oxygen_bond_angstrom": 2.068, "share_of_its_oxygens_on_Si": 0.18, "share_of_its_oxygens_on_Hf": 0.68}}, "Si_O_Si_bridges": 38, "oxygens_on_one_Si": 20, "O_O_bonds": 0}, "structure_from_the_learned_potentials": {"cell_angstrom": [10.5, 10.5, 29.0], "elements": "Si O O O O O O Si O Si O O Si O Si Si O O O O O O O Si O Si Si Si O Si O O Si O Si O O O Si Si O O O O O O Si Si O O O O O O Si Si O O O O O Si Si O O O O Si O Si O Si O Hf Hf O Hf Hf Hf O O Hf Hf O O Hf Hf O Hf O O O O O O O Hf O Hf Hf O O O Hf O O O O O O Hf O O Hf O O O Hf O O O Hf O O O Hf O Hf O O O O O O O Hf Hf O Hf Hf O O O O O O O O U O O O Ca U O O U O O O O Ca Ca O Ca O U O", "tags": "000101010101000101100110101010011100000101101001111000110010110010111110122221212221221211212122211112212211221111111222222112211121212112212111111111111111111111111111", "positions_angstrom": [[4.192, 7.309, 6.374], [10.113, 2.678, 7.05], [5.676, 0.878, 5.252], [8.111, 6.647, 12.308], [7.445, 2.252, 6.758], [4.186, 5.545, 15.214], [2.158, 2.069, 6.529], [3.819, 1.581, 12.156], [2.629, 6.923, 6.147], [0.519, 10.092, 10.97], [1.363, 6.406, 8.475], [0.962, 8.85, 9.911], [7.486, 5.762, 8.709], [6.693, 7.176, 8.596], [5.198, 10.013, 6.071], [8.295, 0.303, 9.883], [8.448, 8.192, 6.508], [7.794, 5.282, 10.205], [7.752, 5.972, 18.032], [10.499, 6.681, 6.107], [5.989, 3.708, 5.384], [3.885, 7.604, 12.703], [2.17, 6.606, 10.94], [3.377, 1.341, 7.324], [4.302, 0.185, 11.462], [1.363, 6.176, 6.847], [4.837, 0.399, 16.294], [5.959, 2.256, 6.134], [5.222, 2.239, 12.747], [1.162, 3.162, 7.21], [6.44, 9.789, 7.092], [7.88, 3.535, 12.996], [1.057, 7.202, 9.91], [9.333, 10.294, 11.034], [8.837, 1.728, 7.355], [5.156, 6.067, 6.015], [8.263, 9.516, 8.911], [6.666, 4.734, 7.755], [5.213, 7.354, 9.212], [10.163, 2.008, 14.97], [4.788, 8.552, 5.468], [9.791, 4.955, 14.305], [4.718, 6.355, 10.365], [4.737, 2.256, 7.235], [3.061, 2.484, 10.996], [1.644, 3.34, 8.766], [6.424, 5.077, 6.16], [4.186, 5.716, 16.812], [9.982, 7.303, 18.81], [4.331, 6.893, 19.864], [0.872, 2.689, 15.794], [8.926, 6.031, 8.025], [8.643, 1.626, 8.963], [3.774, 10.405, 6.74], [9.463, 3.907, 13.125], [8.999, 5.864, 11.169], [4.245, 7.67, 7.972], [7.83, 5.786, 5.66], [5.274, 8.85, 9.88], [1.404, 4.589, 6.524], [1.062, 9.784, 12.405], [5.629, 9.946, 10.96], [8.938, 6.659, 6.515], [8.978, 0.225, 6.743], [4.002, 5.03, 12.486], [2.813, 1.052, 8.822], [6.049, 3.607, 14.96], [2.043, 2.064, 9.801], [0.866, 1.101, 10.364], [3.618, 6.349, 11.659], [10.054, 6.81, 10.433], [8.029, 9.513, 7.3], [1.045, 8.439, 16.216], [9.479, 1.605, 23.321], [4.231, 9.438, 22.22], [0.732, 7.999, 23.744], [5.98, 1.603, 23.322], [4.314, 3.095, 18.3], [9.479, 6.854, 23.32], [0.719, 9.952, 20.015], [2.481, 8.322, 21.928], [7.729, 9.441, 22.223], [2.48, 6.851, 23.317], [2.36, 2.48, 18.722], [0.727, 5.559, 23.687], [0.73, 4.188, 22.218], [6.143, 5.897, 19.595], [7.725, 5.561, 23.693], [2.605, 0.639, 19.669], [9.307, 4.017, 18.169], [7.731, 2.753, 23.747], [6.275, 0.841, 15.621], [5.98, 3.074, 21.932], [7.702, 9.647, 19.939], [7.731, 8.002, 23.748], [4.229, 8.0, 23.746], [7.728, 4.191, 22.221], [0.774, 4.72, 19.884], [6.795, 2.119, 13.998], [6.315, 0.932, 19.476], [4.382, 1.644, 19.765], [2.48, 3.071, 21.926], [4.228, 2.75, 23.746], [4.098, 8.522, 18.545], [7.725, 0.312, 23.696], [9.468, 0.352, 21.736], [2.198, 7.437, 18.832], [5.435, 5.057, 17.632], [0.732, 2.75, 23.745], [2.475, 0.347, 21.735], [2.682, 5.708, 19.677], [6.034, 7.795, 18.42], [4.059, 9.673, 20.164], [4.29, 7.689, 14.637], [6.318, 9.114, 12.215], [7.818, 0.797, 17.965], [8.608, 2.308, 15.492], [0.73, 9.438, 22.219], [9.479, 8.326, 21.932], [5.975, 0.351, 21.736], [0.727, 0.309, 23.689], [4.23, 4.189, 22.219], [2.476, 5.597, 21.734], [5.197, 10.223, 17.752], [7.792, 7.063, 20.126], [5.98, 6.851, 23.32], [5.974, 5.6, 21.734], [9.242, 0.542, 19.589], [6.176, 2.612, 18.308], [9.227, 6.841, 16.212], [4.23, 0.308, 23.691], [7.599, 8.839, 16.294], [5.981, 8.324, 21.932], [4.02, 1.82, 16.519], [9.468, 5.601, 21.735], [8.328, 0.182, 16.187], [0.849, 8.768, 18.161], [9.48, 3.075, 21.932], [2.48, 1.602, 23.319], [9.224, 5.517, 19.597], [4.23, 5.558, 23.69], [7.878, 1.765, 20.298], [6.189, 7.382, 14.298], [1.903, 6.758, 14.39], [10.242, 0.425, 15.291], [2.54, 9.951, 18.059], [3.06, 4.864, 17.705], [7.577, 4.489, 20.164], [8.008, 8.053, 18.203], [6.805, 0.498, 10.528], [0.042, 1.735, 18.561], [4.258, 4.375, 20.033], [1.781, 10.21, 14.377], [7.854, 8.607, 13.352], [9.549, 9.67, 17.835], [10.256, 2.505, 13.421], [0.68, 3.454, 17.791], [9.578, 8.271, 13.985], [7.862, 0.058, 13.917], [4.002, 7.333, 16.796], [2.899, 1.484, 13.458], [7.391, 3.885, 16.897], [6.208, 5.244, 13.205], [4.142, 9.701, 15.306], [3.674, 3.428, 14.402], [9.85, 4.599, 11.715], [0.27, 6.686, 15.26], [0.782, 5.16, 16.88]]}, "structure_after_r2SCAN": {"cell_angstrom": [10.5, 10.5, 29.0], "elements": "Si O O O O O O Si O Si O O Si O Si Si O O O O O O O Si O Si Si Si O Si O O Si O Si O O O Si Si O O O O O O Si Si O O O O O O Si Si O O O O O Si Si O O O O Si O Si O Si O Hf Hf O Hf Hf Hf O O Hf Hf O O Hf Hf O Hf O O O O O O O Hf O Hf Hf O O O Hf O O O O O O Hf O O Hf O O O Hf O O O Hf O O O Hf O Hf O O O O O O O Hf Hf O Hf Hf O O O O O O O O U O O O Ca U O O U O O O O Ca Ca O Ca O U O", "tags": "000101010101000101100110101010011100000101101001111000110010110010111110122221212221221211212122211112212211221111111222222112211121212112212111111111111111111111111111", "positions_angstrom": [[4.192, 7.309, 6.374], [10.113, 2.678, 7.05], [5.676, 0.878, 5.252], [8.207, 6.555, 12.441], [7.445, 2.252, 6.758], [3.864, 5.72, 15.15], [2.158, 2.069, 6.529], [3.894, 1.599, 12.099], [2.629, 6.923, 6.147], [0.541, 10.141, 10.88], [1.363, 6.406, 8.475], [0.944, 8.905, 9.797], [7.486, 5.762, 8.709], [6.693, 7.176, 8.596], [5.198, 10.013, 6.071], [8.32, 0.301, 9.884], [8.448, 8.192, 6.508], [7.717, 5.362, 10.247], [7.538, 6.331, 17.901], [10.499, 6.681, 6.107], [5.989, 3.708, 5.384], [3.954, 7.669, 12.555], [2.115, 6.693, 10.918], [3.377, 1.341, 7.324], [4.424, 0.162, 11.564], [1.363, 6.176, 6.847], [4.656, 0.623, 16.176], [5.959, 2.256, 6.134], [5.268, 2.38, 12.597], [1.162, 3.162, 7.21], [6.44, 9.789, 7.092], [7.961, 3.655, 12.966], [1.016, 7.266, 9.854], [9.395, 10.352, 10.998], [8.837, 1.728, 7.355], [5.156, 6.067, 6.015], [8.263, 9.516, 8.911], [6.666, 4.734, 7.755], [5.213, 7.354, 9.212], [10.071, 2.165, 14.932], [4.788, 8.552, 5.468], [10.3, 5.014, 13.916], [4.71, 6.304, 10.327], [4.737, 2.256, 7.235], [3.116, 2.481, 10.949], [1.644, 3.34, 8.766], [6.424, 5.077, 6.16], [3.872, 5.952, 16.724], [9.698, 7.603, 18.739], [4.071, 7.19, 19.764], [0.709, 2.978, 15.747], [8.926, 6.031, 8.025], [8.643, 1.626, 8.963], [3.774, 10.405, 6.74], [9.58, 3.912, 12.903], [8.998, 5.91, 11.15], [4.245, 7.67, 7.972], [7.83, 5.786, 5.66], [5.279, 8.813, 9.941], [1.404, 4.589, 6.524], [1.22, 9.831, 12.259], [5.733, 9.884, 11.027], [8.938, 6.659, 6.515], [8.978, 0.225, 6.743], [3.88, 5.09, 12.428], [2.813, 1.052, 8.822], [5.978, 3.827, 14.757], [2.06, 2.085, 9.779], [0.864, 1.17, 10.334], [3.569, 6.404, 11.567], [10.021, 6.898, 10.427], [8.029, 9.513, 7.3], [0.556, 8.5, 16.158], [9.223, 1.916, 23.212], [3.975, 9.75, 22.111], [0.476, 8.311, 23.635], [5.724, 1.914, 23.212], [4.061, 3.33, 18.158], [9.223, 7.166, 23.211], [0.471, 10.274, 19.896], [2.225, 8.633, 21.818], [7.473, 9.752, 22.114], [2.224, 7.162, 23.208], [2.07, 2.75, 18.613], [0.47, 5.87, 23.578], [0.474, 4.499, 22.109], [5.843, 6.134, 19.49], [7.469, 5.872, 23.584], [2.336, 0.902, 19.55], [9.083, 4.371, 18.02], [7.475, 3.065, 23.638], [6.103, 1.089, 15.548], [5.724, 3.385, 21.823], [7.457, 9.946, 19.875], [7.475, 8.314, 23.639], [3.973, 8.311, 23.637], [7.472, 4.502, 22.112], [0.51, 5.014, 19.766], [6.783, 2.275, 13.927], [6.066, 1.251, 19.375], [4.11, 1.934, 19.63], [2.224, 3.382, 21.817], [3.972, 3.062, 23.637], [3.829, 8.811, 18.423], [7.469, 0.623, 23.587], [9.212, 0.663, 21.627], [1.922, 7.725, 18.77], [5.153, 5.336, 17.533], [0.476, 3.061, 23.636], [2.219, 0.658, 21.626], [2.44, 6.004, 19.591], [5.754, 8.08, 18.341], [3.781, 9.961, 20.042], [3.972, 7.834, 14.515], [6.528, 9.03, 12.192], [7.53, 1.005, 17.886], [8.514, 2.504, 15.42], [0.474, 9.749, 22.11], [9.222, 8.637, 21.823], [5.719, 0.662, 21.627], [0.47, 0.62, 23.58], [3.974, 4.5, 22.11], [2.22, 5.908, 21.625], [4.961, 10.474, 17.662], [7.502, 7.342, 20.09], [5.724, 7.163, 23.211], [5.718, 5.911, 21.625], [9.014, 0.9, 19.476], [5.941, 2.922, 18.202], [8.808, 6.835, 15.314], [3.974, 0.62, 23.582], [7.515, 9.002, 16.215], [5.725, 8.636, 21.823], [3.832, 2.046, 16.429], [9.211, 5.912, 21.626], [8.191, 0.408, 16.12], [0.588, 9.031, 18.056], [9.223, 3.387, 21.823], [2.224, 1.913, 23.21], [8.975, 5.814, 19.495], [3.973, 5.869, 23.581], [7.632, 2.084, 20.188], [5.991, 7.457, 14.342], [1.914, 7.355, 14.276], [10.17, 0.611, 15.345], [2.262, 10.219, 17.911], [2.753, 5.111, 17.633], [7.32, 4.785, 20.03], [7.716, 8.404, 18.278], [6.838, 0.49, 10.541], [-0.286, 2.082, 18.358], [4.033, 4.679, 19.92], [1.656, 10.422, 14.22], [7.714, 8.445, 13.794], [9.307, 9.966, 17.806], [10.233, 2.467, 13.334], [0.458, 3.821, 17.672], [9.606, 8.551, 13.705], [7.748, 0.071, 14.036], [3.721, 7.562, 16.728], [2.984, 1.578, 13.42], [7.139, 4.216, 16.743], [6.192, 5.278, 12.762], [3.978, 9.884, 15.232], [3.647, 3.625, 14.191], [9.856, 4.533, 11.44], [0.14, 6.906, 14.891], [0.498, 5.518, 16.649]]}, "run_times": ["melt and quench of 2 cells with the learned potential PET-MAD, 64 runs (168 atoms): 3,967 to 7,503 s each on 4 vCPUs (AMD EPYC).", "r²SCAN relaxation, 128 runs (168 atoms): 435 to 2,648 s each on 16 vCPUs (AMD EPYC, Intel Xeon).", "HSE06 single point, 4 runs (168 atoms): 721 to 2,052 s each on 16 vCPUs (AMD EPYC, Intel Xeon)."]}